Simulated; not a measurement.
{"formula": "Ti4IrAg", "space_group": "P4/mmm", "property": "surface energy and work function", "of": {"face": "(0 0 1)", "terminations": ["Ag, with Ti at 1.96 Å beneath it as cut", "Ti, with Ti at 1.80 Å and Ir at 3.42 Å beneath it as cut"]}, "method": {"name": "r²SCAN on a slab", "program": "dft", "known_error": "In our r²SCAN tests, work functions were 0.2 eV too low on average and up to 0.7 (37 faces of 16 crystals), and five elements' mean surface energies within 21% of measurement; compounds' are untested."}, "notes": ["The surface stress is rough: in our test on one face of a metal, it went from 0.8 to 1.9 N/m with the mesh and the thickness.", "The cut breaks 44.0 Ti–Ag (2.90 Å) bonds per nm², for the two new faces together.", "The slab's two sides differ, so its energy and stress are their means, and any pair of numbers is in the order of the terminations.", "The slab is bare and stoichiometric. A learned potential (PET-OMat) chose its cut and starting positions, from which r²SCAN relaxed it, with its middle held. A reconstruction may have been missed, and no other thickness was tried.", "The values leave out spin–orbit coupling."], "structure": {"cell": {"a": 3.016, "c": 10.746}, "sites": [["Ti", "2g", 0, 0, 0.3178], ["Ti", "2h", 0.5, 0.5, 0.1507], ["Ir", "1a", 0, 0, 0], ["Ag", "1d", 0.5, 0.5, 0.5]], "relaxed_in": "r²SCAN", "starting_structure": "a calculated one from the Open Quantum Materials Database", "slab": {"atoms": 6, "thickness_A": 10.7, "surface_cell": {"a": 3.02, "b": 3.02, "gamma": 90.0}}}, "values": {"mean_surface_energy_J_per_m2": 1.47, "work_function_eV": [3.95, 3.63], "mean_tensile_surface_stress_averaged_over_directions_N_per_m": 1.6, "outer_atoms_move_out_from_slab_middle_A": [{"Ag": -0.03}, {"Ti": -0.06}]}, "ground_state": {"method": "r²SCAN", "program": "dft", "energy_above_hull_meV_per_atom": 30, "magnetic_order": "none"}, "notes_on_the_results": {"notes": ["Another cut of this face gives 1.53 J/m²."]}, "run_times": {"this_property": ["The learned potential PET-OMat, first guess at the structure, which DFT may not use (6 atoms): 7 s on 4 vCPUs (AMD EPYC).", "The learned potential PET-OMat, screening and relaxations of candidate slabs, 3 runs (at most 112 atoms): from 46 s (1 face) to 3.3 min (14 faces) on 16 vCPUs, summing to 5.2 min.", "r²SCAN relaxation in a fixed cell (6 atoms, 144 k-points, cell with vacuum, 4 steps): 10 s on 4 vCPUs (AMD EPYC).", "r²SCAN relaxation in a fixed cell, 4 runs (cell with vacuum): from 10 s (12 atoms, 72 k-points, 5 steps) to 77 s (60 atoms, 24 k-points, 5 steps) on 16 vCPUs (AMD EPYC), summing to 3.3 min.", "r²SCAN single point, 5 runs: from 17 s (6 atoms, 2,268 k-points) to 42 s (6 atoms, 2,070 k-points) on 4 vCPUs, summing to 2.7 min.", "r²SCAN single point, 5 runs: from 16 s (12 atoms, 1,134 k-points) to 74 s (30 atoms, 108 k-points, cell with vacuum) on 16 vCPUs (AMD EPYC), summing to 3.3 min.", "Together these used 3.4 vCPU-hours.", "These runs were for 5 cuts of its faces together."]}}